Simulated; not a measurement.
{"formula": "PdV4S8", "space_group": "I-4m2", "property": "magnetic ground state among collinear orders", "method": {"name": "r²SCAN", "program": "dft", "known_error": "On metals of V to Ni other than oxides and halides in our tests, it told rightly whether a magnet has a net moment or is an antiferromagnet in 82 of 96, made strong magnets' net moments 14% too large on average, and gave moments to 13 of 22 that have no magnetic order. Its competing phases and elements may have used any of our builds. Put on one zero, their energies agreed within 0.13 meV per atom in nine of ten, but about one magnetic run in fifty ended in another state."}, "notes": ["The moments are spins alone, and a site's is that within a sphere whose radius is about 0.4 of its atom's shortest bond.", "A label such as S2 counts that element's sites, in the structure's order.", "The polarisation is averaged over about 0.1 eV.", "Moments that are too large can reverse the polarisation's sign, as they do in iron.", "In our tests r²SCAN made most magnetic metals' net moments too large, a few by over half. A weak moment can be several times too large, and even a large one may not be real.", "Without a U, r²SCAN can turn an insulating sulfide or selenide with moments into a metal, as r²SCAN did GaV₄S₈ in our tests, though most such metals had no gap in HSE06 either."], "caution": "Some of these results are doubtful; see the notes after them.", "structure": {"cell": {"a": 7.156, "c": 8.977}, "sites": [["Pd", "2a", 0, 0, 0], ["V", "8i", 0.2202, 0, 0.3852], ["S", "8i", 0.2371, 0, 0.642], ["S", "8i", 0.2915, 0, 0.1154]], "relaxed_in": "r²SCAN", "starting_structure": "a calculated one from the Alexandria database"}, "values": {"magnetic_order": "ferromagnetic", "kind_of_order_is_decided_in_this_method": false, "net_moment_μB_per_formula_unit": 6.05, "magnetisation_T": 0.31, "site_moments_μB": {"V": 1.36, "S2": -0.05, "S1": -0.08}, "spin_polarisation_at_fermi_level_percent": 12, "list_of_orders_from_another_structure_or_filling": [{"order": "Pd opposed to V (spins opposed in none of the V–V pairs at 3.10 Å, none at 3.81 Å and all of the Pd–V pairs at 4.09 Å) (0.5 μB on Pd)", "energy_meV_per_magnetic_atom": 0}, {"order": "spins opposed in none of the V–V pairs at 3.10 Å, 2/3 at 3.81 Å and 1/3 of the Pd–V pairs at 4.09 Å (0.2 μB on Pd)", "energy_meV_per_magnetic_atom": 6.9}, {"order": "spins opposed in 2/3 of the V–V pairs at 3.10 Å, 2/3 at 3.81 Å and half of the Pd–V pairs at 4.09 Å (0.2 μB on Pd and 0.8 to 1.3 μB on V)", "energy_meV_per_magnetic_atom": 139}]}, "ground_state": {"method": "r²SCAN", "program": "dft", "energy_above_hull_meV_per_atom": 60}, "notes_on_the_results": {"notes": ["The magnetic order is undecided.", "By their coarse meshes of k-points, the list's energies can be several meV off.", "The runs in the list of orders may have had another structure, spin state or filling of the orbitals than the ground state, so their energies needn't measure the coupling of its spins.", "The starting structure has space group F-43m with 13 atoms in the primitive cell.", "Another structure of this formula, one built by analogy in space group P-1, lies 29 meV per atom below the crystal.", "This is the lowest state found from ten collinear starts and from another calculation's result. The list's distances and energies, per V, are from rougher runs with fewer k-points, on the structure to which parallel spins first relaxed. With the two compared states relaxed and with the full k-points, the best other state (spins opposed in none of the V–V pairs at 3.10 Å and 2/3 at 3.81 Å) lies 5.3 meV per V higher. The two may differ in their structure, moments or orbitals as well as their order, so that needn't be a coupling of the spins, and the lead may be smaller. The list leaves out further states.", "Parallel spins end 22 meV per V lower from a later start than from an earlier one, which may come from another structure, other moments or another filling of the orbitals.", "The search for the ground state also went on from the structure and moments of another calculation of this crystal, which had ended lower than its usual starts, and whose times aren't counted here. That calculation began from its own structure, in space group I-4m2, which may have been a measured one."]}}